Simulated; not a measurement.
{"material": "amorphous Sb₅₅Ge₈S₃₇", "nominal_atomic_percent": {"Ge": 8.0, "S": 37.0, "Sb": 55.0}, "how_its_cells_were_made": "A learned potential (a NEP) cooled 6 melts of about 100 atoms (starting temperature 1200 K) at 0.7 K/ps, under 0.3 GPa, and another, PET-MAD, annealed them. VASP, in r²SCAN+rVV10 without spin, then relaxed each glass's atoms and volume at 0 K. The melts were cooled under a load, which was chosen to bring six trial glasses near their measured densities. So fast a quench leaves more disorder than a real glass has, and the composition may really crystallise or unmix.", "cell": "Number 6 of 6. One cell's values scatter about the glass's.", "atoms_in_the_cell": {"Ge": 8, "S": 38, "Sb": 56}, "structure": {"method": "A learned potential's quench, last relaxed in r²SCAN+rVV10 by our DFT code.", "cubic_cell_side_angstrom": 14.267, "positions_angstrom": {"Ge": [[9.04, 1.98, 12.55], [13.55, 12.69, 9.31], [2.57, 6.89, 4.07], [12.34, 3.88, 2.24], [10.82, 1.7, 1.77], [10.56, 6.41, 7.27], [12.84, 13.39, 2.23], [10.19, 3.81, 5.01]], "S": [[9.69, 0.03, 11.88], [7.52, 6.41, 2.71], [13.87, 11.69, 1.31], [10.1, 3.01, 14.27], [12.51, 1.83, 9.29], [11.92, 2.86, 6.02], [3.22, 2.19, 14.22], [0.33, 2.33, 12.08], [8.9, 2.04, 4.81], [7.81, 1.0, 8.17], [0.71, 14.1, 8.32], [6.74, 9.31, 10.5], [1.61, 6.69, 6.23], [5.1, 5.89, 10.44], [10.02, 8.77, 13.51], [0.07, 11.74, 5.41], [14.07, 4.69, 3.73], [11.51, 5.24, 8.92], [11.7, 12.81, 8.11], [13.06, 13.12, 11.46], [2.57, 13.72, 11.64], [5.67, 13.91, 10.7], [6.48, 7.6, 13.65], [13.96, 0.59, 3.5], [3.61, 4.62, 3.71], [12.11, 6.88, 5.79], [8.95, 5.18, 6.31], [9.41, 3.53, 10.99], [3.88, 1.03, 4.08], [1.35, 2.67, 6.0], [4.67, 7.67, 4.69], [3.58, 8.84, 8.63], [6.87, 2.13, 13.07], [10.28, 10.54, 10.45], [10.57, 5.0, 3.18], [9.35, 8.04, 8.11], [12.09, 0.29, 0.46], [0.14, 10.63, 9.42]], "Sb": [[6.45, 2.51, 9.63], [2.04, 10.67, 2.69], [2.49, 13.33, 4.82], [10.64, 10.38, 8.01], [4.98, 8.12, 11.78], [10.14, 6.46, 0.06], [7.66, 5.53, 13.06], [2.21, 10.34, 6.83], [14.24, 5.18, 0.09], [8.62, 9.39, 4.68], [1.28, 12.79, 13.64], [7.56, 12.23, 12.91], [8.3, 12.01, 5.79], [6.02, 11.67, 7.5], [9.96, 8.16, 11.06], [6.57, 12.79, 3.61], [0.87, 1.59, 0.06], [7.02, 4.35, 1.4], [6.71, 3.17, 4.57], [2.93, 13.01, 7.75], [4.09, 11.99, 10.97], [4.16, 10.85, 4.7], [12.86, 7.6, 11.16], [0.9, 5.12, 9.82], [13.85, 4.59, 6.24], [10.45, 2.99, 8.67], [13.14, 8.92, 8.06], [7.65, 13.08, 9.5], [4.2, 5.24, 1.34], [10.93, 12.84, 3.98], [12.04, 5.2, 12.48], [13.81, 7.81, 1.26], [3.14, 6.29, 8.18], [5.01, 10.93, 13.58], [1.96, 5.98, 12.35], [9.54, 11.79, 0.74], [5.48, 5.07, 6.61], [2.19, 2.46, 10.23], [5.53, 0.98, 5.98], [6.11, 8.84, 8.16], [13.46, 9.37, 5.21], [7.12, 5.33, 9.0], [5.45, 7.71, 2.31], [4.2, 2.77, 7.82], [12.16, 1.16, 11.64], [13.05, 9.48, 13.3], [13.01, 13.82, 5.78], [7.43, 10.41, 2.19], [3.83, 3.73, 12.33], [8.56, 14.19, 1.95], [1.73, 2.79, 3.63], [6.34, 0.1, 0.07], [2.29, 8.57, 0.77], [11.19, 10.04, 3.54], [1.54, 10.0, 12.65], [3.55, 12.62, 1.18]]}}, "density": {"method": "The volume that VASP's r²SCAN+rVV10 gave after the learned potential's quench.", "known_error": "It was about 4% under the measured density in 32 chalcogenide glasses and films.", "g_per_cm3": 4.93}, "thermal_conductivity": {"method": "Calculated by the harmonic theory of Allen and Feldman, in r²SCAN+rVV10 without spin, by our plane-wave PAW DFT code. That relaxed the cell's atoms again at its volume, to 0.003 eV/Å, and found its force constants by perturbation theory, at 300 eV and Γ. They were interpolated to 4×4×4 wavevectors. The long-ranged forces of the Born charges are left out in this cell, where the filled and empty levels at that k-point, which may be a defect's, lie within 0.5 eV, and the levels there are smeared by 0.05 eV. A mode's diffusivity sums its couplings to the others by the heat flux, and we gave that sum's delta function a Gaussian's standard deviation of 0.43 meV, which is four spacings of the lower half of the modes. The modes have Bose–Einstein statistics, and the structure is frozen at every temperature. Anharmonicity, the long free paths of sound waves, any electrons' heat and a film's interfaces are left out.", "known_error": "It usually reads low, and it failed its check on changes. For about 35 chalcogenide glasses and films at room temperature, it gave a median of about 0.75 of the measured value, and 0.6 to 1.15 for eight in ten. Most bulk selenides read about 0.7, as did Ge₂Sb₂Te₅, the best-measured film, while one laboratory's films and two Te-rich glasses mostly read high. It followed the changes among bulk Ge–Ga–Se glasses, but among like tellurides it did worse than assuming none. Other temperatures are unchecked, and many such glasses soften or crystallise below 600 K.", "at_300_k_w_per_m_k": 0.159, "along_x_y_and_z_at_300_k_w_per_m_k": [0.169, 0.148, 0.16], "by_temperature_w_per_m_k": {"100 K": 0.142, "150 K": 0.152, "200 K": 0.156, "250 K": 0.158, "300 K": 0.159, "400 K": 0.161, "500 K": 0.161, "600 K": 0.162}}, "run_times": ["r²SCAN+rVV10 relaxation, perturbation theory and Allen–Feldman sums in our DFT code (102 atoms): 679 s on 16 vCPUs (AMD EPYC)."]}